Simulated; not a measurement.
{"formula": "K2UBr2Cl4", "space_group": "C2/m", "property": "magnetic ordering temperature, exchange couplings and magnons", "method": {"name": "r²SCAN+U (U = 1 eV on uranium) fit to collinear orders' energies, with a classical Monte Carlo", "program": "The DFT code and UppASD 6.0.2", "known_error": "Our tests had too few crystals with such spins to give its error."}, "notes": ["These values belong to the calculated collinear order, which may well not be the real one, and another order would have others.", "The couplings are from the energies of collinear orders, with the relaxed crystal held. 14 runs were made, in cells of up to 36 atoms. The k-meshes have 10 to 24 points.", "The Curie–Weiss temperature is much rougher than an ordering temperature, and can have the wrong sign where couplings compete.", "With the same couplings, quantum spins S would have mean-field and Curie–Weiss temperatures (S + 1)/S times as large as these classical ones.", "With a U the couplings and magnons may still be too strong. Classical spins order too low, which can hide that in the temperature.", "The remaining notes are on the crystal's structure and ground state.", "The ground state's moments on uranium are the spins alone, without the orbital moments that spin–orbit coupling brings. The real moments on uranium, and their order, may be quite different, or they may vanish.", "In our tests on UO₂, CeO₂ and CeF₃, the gap in r²SCAN+U was about 1 to 3 eV too narrow (against the measured gaps in Chen and Kaltsoyannis, J. Phys. Chem. C 126, 11426, 2022; Lukens et al., Chemical Science, 2023; and Itoh et al., Journal of Luminescence, 2009).", "With spin–orbit coupling a gap in r²SCAN+U is usually too narrow, so it needn't be nearer the real one than the gap without.", "r²SCAN+U can choose the wrong magnetic order, or give one to a crystal that really has none."], "caution": "The crystal's structure or ground state is in some doubt; see the notes after the results.", "values": {"curie_temperature_K": null}, "structure": {"cell": {"a": 13.25, "b": 7.296, "c": 7.614, "beta": 124.4}, "sites": [["K", "4i", 0.2443, 0, 0.7761], ["U", "2a", 0, 0, 0], ["Br", "4i", 0.2472, 0, 0.3471], ["Cl", "8j", 0.0558, 0.2495, 0.8208]], "relaxed_in": "r²SCAN+U (U = 1 eV on uranium)", "starting_structure": "a calculated one, made by putting other elements into a structure from the Materials Project or the Crystallography Open Database and relaxing it with the learned potential PET-OMat"}, "ground_state": {"method": "r²SCAN+U", "program": "dft", "energy_above_hull_meV_per_atom": 12, "magnetic_order": "ferromagnetic", "kind_of_order_is_decided_in_this_method": false}, "notes_on_the_results": {"notes": ["Because of the f moments of U, none of the figures below is given as a value.", "They are fitted to E = −Σ J e·e over pairs of unit vectors, so a positive J favours parallel spins. There are 4 couplings, out to 7.6 Å, which take in those of longer bonds. Of the couplings, 1 is too small to tell from none, and taken as none. The fit misses the energies by 0.00 meV per spin, where those energies span 0.15 meV per spin. The spins are U 2.0 μB, by the orders' net moments. Spin–orbit coupling is left out, and the functional describes the f moments of U badly, so what follows may be far from the truth.", "The chief couplings in meV, each with the first atom's number of such neighbours: U–U −0.03 (2 at 7.30 Å), +0.03 (4 at 7.56 Å), +0.01 (4 at 7.63 Å).", "All of one atom's couplings add up to: U +0.09 meV.", "Cooled in UppASD, the model ends in a spiral with a period of about 26 Å, 0.01 meV per spin below this order. That gain is 16.4% of the cooled state's energy. In that state the U–U pairs at 7.30 Å that are parallel in this order have a mean cosine of −0.22, and the U–U pairs at 7.56 Å that are parallel in this order have a mean cosine of +0.62.", "In a classical Monte Carlo (UppASD) the cooled state orders at 0.20 K, against 0.40 K in mean field. That state isn't the collinear order that was calculated. The Curie–Weiss temperature is +0.34 K for these classical spins.", "The remaining notes are on the crystal's structure and ground state.", "The magnetic order is undecided, since the lowest states are too close to rank with confidence. The spins lie 7.3 Å or more apart and hardly couple, so they would be paramagnetic at all but the lowest temperatures."]}, "run_times": {"this_property": ["r²SCAN+U single point, 12 runs (spin-polarised): from 17 s (18 atoms, 18 k-points) to 2.4 min (36 atoms, 12 k-points) on 16 vCPUs, summing to 12 min.", "r²SCAN+U single point, 2 runs (18 atoms, 18 k-points, spin-polarised): 62 s to 1.8 min each on 4 vCPUs (Intel Xeon).", "UppASD, classical Heisenberg Monte Carlo temperature scan with the model's ground state (1 spin and 5 couplings per cell, supercells of some thousands of spins): 27 s on 16 vCPUs (Intel Xeon).", "Together these used 3.4 vCPU-hours."]}}